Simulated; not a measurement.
{"formula": "Sc3FeRu2", "space_group": "P4/mmm", "property": "magnetic ground state among collinear orders", "method": {"name": "r²SCAN", "program": "dft", "known_error": "On metals of V to Ni other than oxides and halides in our tests, it told rightly whether a magnet has a net moment or is an antiferromagnet in 82 of 96, made strong magnets' net moments 14% too large on average, and gave moments to 13 of 22 that have no magnetic order. Its competing phases and elements may have used any of our builds. Put on one zero, their energies agreed within 0.13 meV per atom in nine of ten, but about one magnetic run in fifty ended in another state."}, "notes": ["The moments are spins alone, and a site's is that within a sphere whose radius is about 0.4 of its atom's shortest bond.", "A label such as Sc2 counts that element's sites, in the structure's order.", "r²SCAN puts the magnetic metals Cr, Fe and Co too low in energy beside many of their compounds, so one that has been made can seem unstable, most of all where that element is among its competing phases.", "Plain r²SCAN's moments in the antiferromagnetic metals that we tested were about right where the measured ones are large, but 1 to 2 μB too high where those are about 2 μB or less. Plain r²SCAN also gives moments, small or large, to many metals that have no magnetic order."], "caution": "Some of these results are doubtful; see the notes after them.", "structure": {"cell": {"a": 3.276, "c": 9.3}, "sites": [["Sc", "1a", 0, 0, 0], ["Sc", "2g", 0, 0, 0.33], ["Fe", "1d", 0.5, 0.5, 0.5], ["Ru", "2h", 0.5, 0.5, 0.1768]], "relaxed_in": "r²SCAN", "starting_structure": "a calculated one from the Alexandria database"}, "values": {"magnetic_order": "antiferromagnetic", "kind_of_order_is_decided_in_this_method": true, "net_moment_μB_per_formula_unit": 0.0, "site_moments_μB": {"Sc2": [0.15, -0.15], "Fe": [2.78, -2.78], "Ru": [0.09, -0.09]}, "list_of_orders": [{"order": "the ground state's order (spins opposed in none of the Fe–Fe pairs at 3.28 Å, none at 4.64 Å and all at 9.28 Å)", "energy_meV_per_magnetic_atom": -10.4}, {"order": "parallel spins", "energy_meV_per_magnetic_atom": 0}, {"order": "spins opposed in half of the Fe–Fe pairs at 3.28 Å, all at 4.64 Å and all at 9.28 Å", "energy_meV_per_magnetic_atom": 22}, {"order": "spins opposed in half of the Fe–Fe pairs at 3.28 Å, all at 4.64 Å and none at 9.28 Å", "energy_meV_per_magnetic_atom": 33}, {"order": "spins opposed in all of the Fe–Fe pairs at 3.28 Å, none at 4.64 Å and all at 9.28 Å", "energy_meV_per_magnetic_atom": 95}]}, "ground_state": {"method": "r²SCAN", "program": "dft", "energy_above_hull_meV_per_atom": 90}, "notes_on_the_results": {"notes": ["By their coarse meshes of k-points, the list's energies can be several meV off.", "Spins are parallel out to 9.27 Å, and opposed in all of the Fe–Fe pairs at 9.30 Å and in none at 9.83 Å. The spins form alternating (001) layers, 9.3 Å apart.", "This is the lowest state found from eight collinear starts. The list's distances and energies, per Fe, are from rougher runs with fewer k-points, on the structure relaxed from parallel spins. With the two compared states relaxed and with the full k-points, this state lies 10.5 meV per Fe below parallel spins. The list leaves out further states, from +114 up."]}}